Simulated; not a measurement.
{"formula": "Na4Al3Si3O12I", "space_group": "P-43n", "property": "effective masses", "method": {"name": "r²SCAN without spin–orbit coupling or phonons, as the bare bands' conductivity masses, averaged over each edge's carriers at 300 K", "program": "The DFT code and BoltzTraP2 26.3.1"}, "notes": ["The distance to the next band is the least at one k-point, among the states within 0.1 eV of the edge.", "A density-of-states mass gives the effective density of states at 300 K, and can lie under the conductivity mass where a band isn't parabolic.", "Spin–orbit coupling on its heavy atoms can change the masses markedly.", "Values are capped at 50 mₑ. A heavier mass is only rough, and the interpolation's noise can make it far too light.", "The remaining notes are on the crystal's structure and ground state.", "The gap in r²SCAN is typically 20 to 30% too narrow, by our tests.", "With spin–orbit coupling a gap in r²SCAN is usually too narrow, so it needn't be nearer the real one than the gap without."], "caution": "Some of these results are doubtful; see the notes after them.", "values": {"electron_mass_mₑ": 0.46, "electron_density_of_states_mass_mₑ": 0.46, "effective_density_of_conduction_states_at_300_K_per_cm3": 7.8e+18, "conduction_bottom_at": "Γ", "distance_to_the_next_conduction_band_eV": 1.64, "hole_mass_mₑ": "over 50", "hole_density_of_states_mass_mₑ": 43, "effective_density_of_valence_states_at_300_K_per_cm3": 7e+21, "valence_top_at": "Γ", "distance_to_the_next_valence_band_eV": 0.0}, "structure": {"cell": {"a": 9.007}, "sites": [["Na", "8e", 0.199, 0.199, 0.199], ["Al", "6c", 0.25, 0.5, 0], ["Si", "6d", 0.25, 0, 0.5], ["O", "24i", 0.0519, 0.3584, 0.6514], ["I", "2a", 0, 0, 0]], "relaxed_in": "r²SCAN", "starting_structure": "a measured one from the Crystallography Open Database"}, "ground_state": {"method": "r²SCAN", "program": "dft", "energy_above_hull_meV_per_atom": 0, "magnetic_order": "none"}, "notes_on_the_results": {"notes": ["Holes, whose edge lies at Γ: 120 mₑ in all directions. Their density-of-states mass, with all bands and valleys, is 42.6 mₑ. Three bands meet at the edge.", "A check of the slopes at some points suggests that the interpolation makes the holes about 8% too heavy.", "The remaining notes are on the crystal's structure and ground state.", "The ground state's band edges weren't searched for again with spin–orbit coupling, so its gap with that may be too wide."], "on_the_method": {"known_error": "We have no test on bands as narrow as its holes', whose masses depend strongly on the functional, and whose real carriers often hop as small polarons, while in our tests the electrons' masses of 12 semiconductors were 8% off HSE06's."}}, "run_times": {"this_property": ["r²SCAN single point with band energies, 5 runs (46 atoms, 3×3×3 k-mesh): from 18 s (bands at 10 k-points) to 7.2 min (bands at 320 k-points) on 16 vCPUs, summing to 17 min.", "BoltzTraP2, band interpolation and Boltzmann transport (46 atoms, 7 bands, 52 irreducible k-points): 4 s on 4 vCPUs (AMD EPYC).", "Together these used 4.5 vCPU-hours."]}}